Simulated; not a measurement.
{"conductor": "WC (WC type)", "space_group": "P-6m2 (187)", "shape": "a free-standing wire along [2-1-10]", "atoms_in_the_bare_cut's_repeat": "W2C2", "nominal_diameter_nm_at_r²SCAN's_lattice": 0.43, "series": ["The wires of WC (WC type) along [2-1-10]"], "about": "The ballistic conductance counts the channels that are open along the current, with the atoms at rest. It's the most that this perfect periodic structure could pass, with ideal contacts, and isn't a resistivity: a real line conducts far less once it's longer than a mean free path, and roughness can scatter its surface's states most.", "method": "Plane-wave PAW DFT in VASP, in r²SCAN, PBEsol, RPBE and PBEsol+SOC, at 450 eV, with the datasets C and W_sv, about 11 Å of vacuum and no dipole correction. The structure is r²SCAN's, and in PBEsol and RPBE it's scaled evenly to that method's own bulk volume, without being relaxed again. PBEsol+SOC adds spin–orbit coupling to PBEsol's converged potential, without further self-consistency. The self-consistent run, which gives the work function, has a Gaussian smearing of 0.06 eV, and k-points that span 60 Å or more. In its fixed potential we took the bands and their slopes at 117 k-points in r²SCAN, on a mesh that is 10 times as fine near the Fermi level. Our own script then continued each level linearly across its cell of that mesh, found the chemical potential at 300 K, and averaged the number of open channels over the electrons' energies. The bulk's values are calculated likewise, along the same direction. The nominal diameter and cross-section are those of a cylinder that holds the conductor's atoms at the bulk's mean volume for an atom. The excess energy is at 0 K, over as much of the bulk crystal as its atoms make. 1 fΩ m² is 10⁻¹⁵ Ω m², and one quantum is 77.5 µS.", "structure_found_by": "Of the round cuts of about this diameter through the crystal, we took the one that breaks the fewest bonds for its girth and keeps near the formula, by a count of bonds and not by DFT. It keeps r²SCAN's bulk lattice along its axis, in the shortest repeat. PBEsol relaxed all its atoms, both as cut and from a shaken start with no symmetry. The shaken one ended 0.810 eV lower, and r²SCAN then relaxed that. Longer repeats and other packings weren't searched, so it needn't be the lowest form, and a real wire might reconstruct or break up. r²SCAN's relaxation has 0.1 eV of smearing, and k-points that span 40 Å or more. With those it also tried a start with parallel moments and one with mixed signs. No moment of 0.1 μB stayed that lowers the cell by 3 meV, so the final runs start with no spin. r²SCAN was also searched again with its final run's settings, from parallel and mixed moments, and the lowest settled state is taken if it's over 3 meV lower, in that method alone and with no further relaxation.", "tests": "Our sums gave free electrons' exact conductance within 1% in one, two and three dimensions, but they can miscount at a node or a small gap, usually upwards, unless the mesh there is very fine. Several metals' bulk conductances are within about 1% of those that a second code, our DFT code, gave by another method, and CoSi's and CuAl2's within 3%. A finer mesh moved most tested bulks' by at most about 1%. In six wires, of Cu, Ru, Mo, NiAl, CoSi and NbAs, a cutoff of 600 eV, 5 Å more vacuum or denser k-points in the self-consistent run moved r²SCAN's conductance by at most 1.3%, its excess energy by 0.2% and its work function by 0.09 eV (2%). Two other settings matter more. ", "lab_check": "The conductance hasn't been checked against measurements. The work functions missed our check, on 24 clean faces of ten elements, in films of 1.5 nm or more, against Derry, Kern and Worth's recommended values (as arXiv:1902.07811 quotes them). On average r²SCAN's were 0.28 eV (5.9%) off, PBEsol's 0.20 eV (4.2%) and RPBE's 0.41 eV (8.7%), mostly too low, where our mark was 5%. Their changes between faces were 38 to 43% off, against a mark of 35%, though about 89% had the right sign.", "doubts": ["Some of these results are doubtful; see the notes after them."], "results": {"r²SCAN": {"ballistic_conductance_along": {"[2-1-10]": {"in_quanta_of_2e2_over_h": 2.79, "per_area_of_the_cross_section_per_fOhm_m2": 1.51, "the_bulk's_per_fOhm_m2": 0.264, "over_the_bulk's": 5.7, "quanta_with_the_chemical_potential_shifted_by_eV": {"-0.2": 1.98, "-0.1": 2.07, "+0.1": 2.99, "+0.2": 2.98}, "conductivity_over_the_bulk's_if_all_states_had_one_lifetime": 6.79}}, "density_of_states_at_the_chemical_potential_per_eV_and_atom_of_the_conductor": 0.5, "the_bulk's_density_of_states": 0.135, "work_function_eV": 4.47, "excess_energy_eV_per_atom": 2.513, "excess_energy_per_nominal_surface_J_m2": 4.11, "another_state_of_the_spins": {"from": "larger starting moments", "the_cell's_energy_over_the_state_above_eV": 0.011, "moments_muB": {"least": -0.01, "most": 0.12, "sum": 0.22}}}, "PBEsol": {"lengths_scaled_by": 0.9952, "ballistic_conductance_along": {"[2-1-10]": {"in_quanta_of_2e2_over_h": 3.0, "per_area_of_the_cross_section_per_fOhm_m2": 1.63, "the_bulk's_per_fOhm_m2": 0.303, "over_the_bulk's": 5.39, "quanta_with_the_chemical_potential_shifted_by_eV": {"-0.2": 2.09, "-0.1": 2.86, "+0.1": 3.0, "+0.2": 2.98}, "conductivity_over_the_bulk's_if_all_states_had_one_lifetime": 6.99}}, "density_of_states_at_the_chemical_potential_per_eV_and_atom_of_the_conductor": 0.442, "the_bulk's_density_of_states": 0.15, "work_function_eV": 4.48, "excess_energy_eV_per_atom": 2.663, "excess_energy_per_nominal_surface_J_m2": 4.4}, "RPBE": {"lengths_scaled_by": 1.0065, "ballistic_conductance_along": {"[2-1-10]": {"in_quanta_of_2e2_over_h": 2.99, "per_area_of_the_cross_section_per_fOhm_m2": 1.59, "the_bulk's_per_fOhm_m2": 0.275, "over_the_bulk's": 5.79, "quanta_with_the_chemical_potential_shifted_by_eV": {"-0.2": 2.0, "-0.1": 2.6, "+0.1": 3.0, "+0.2": 2.99}, "conductivity_over_the_bulk's_if_all_states_had_one_lifetime": 7.6}}, "density_of_states_at_the_chemical_potential_per_eV_and_atom_of_the_conductor": 0.469, "the_bulk's_density_of_states": 0.151, "work_function_eV": 4.34, "excess_energy_eV_per_atom": 2.238, "excess_energy_per_nominal_surface_J_m2": 3.62}, "PBEsol+SOC": {"lengths_scaled_by": 0.9952, "ballistic_conductance_along": {"[2-1-10]": {"in_quanta_of_2e2_over_h": 2.98, "per_area_of_the_cross_section_per_fOhm_m2": 1.63, "the_bulk's_per_fOhm_m2": 0.298, "over_the_bulk's": 5.45, "quanta_with_the_chemical_potential_shifted_by_eV": {"-0.2": 2.01, "-0.1": 2.51, "+0.1": 3.0, "+0.2": 2.98}, "conductivity_over_the_bulk's_if_all_states_had_one_lifetime": 7.0}}, "density_of_states_at_the_chemical_potential_per_eV_and_atom_of_the_conductor": 0.472, "the_bulk's_density_of_states": 0.156}}, "agreement_on_the_conductance_per_area": {"[2-1-10]": {"range_across_methods_as_percent_of_their_mean": 8, "it_is": "above the bulk's in every method"}}, "inside_the_wire": {"about": "In r²SCAN. The shares of the conductance along [2-1-10] weigh each state by its projections on the atoms' spheres, which favour d orbitals.", "a_bond_joins_atoms_of_the_ideal_cut_within_A": 2.64, "percent_of_the_bulk's_bonds_lost": 50, "mean_change_in_a_bond's_length_percent": -1.1, "widest_distance_across_between_nuclei_A": 2.6, "percent_of_atoms_that_lost_a_bond": 100, "percent_of_the_conductance_on_those": 100}, "structure_in_r²SCAN": {"repeat_A": [[2.9164, 0.0, 0.0]], "currents'_directions": {"[2-1-10]": [1.0, 0.0, 0.0]}, "atoms_A": [["W", 0.252, 3.494, 4.85], ["C", 1.121, 2.173, 5.951], ["C", 1.115, 4.801, 5.974], ["W", 1.989, 3.48, 7.071]]}, "notes_on_the_results": {"doubts": ["An atom moved by 0.6 Å from the ideal cut, so this has partly rebuilt itself, and may no longer have the named faces or the crystal's packing.", "In r²SCAN two starts ended in different states of the spins. "]}, "run_times": ["r²SCAN relaxation of a bulk crystal, in VASP, 2 runs (2 atoms): 16 to 41 s each on 16 vCPUs (AMD EPYC, Intel Xeon).", "r²SCAN bands of a bulk crystal, in VASP (2 atoms): 1,062 s on 16 vCPUs (AMD EPYC).", "PBEsol relaxation of a bulk crystal, in VASP, 2 runs (2 atoms): 11 to 50 s each on 16 vCPUs (AMD EPYC, Intel Xeon).", "PBEsol bands of a bulk crystal, in VASP (2 atoms): 257 s on 16 vCPUs (AMD EPYC).", "RPBE relaxation of a bulk crystal, in VASP, 2 runs (2 atoms): 10 to 38 s each on 16 vCPUs (AMD EPYC, Intel Xeon).", "RPBE bands of a bulk crystal, in VASP (2 atoms): 310 s on 16 vCPUs (AMD EPYC).", "PBEsol bands with spin–orbit coupling of a bulk crystal, in VASP (2 atoms): 1,563 s on 16 vCPUs (AMD EPYC).", "PBEsol relaxation of a wire, in VASP, 2 runs (4 atoms): 41 to 139 s each on 16 vCPUs (AMD EPYC).", "r²SCAN relaxation of a wire, in VASP (4 atoms): 53 s on 16 vCPUs (AMD EPYC).", "r²SCAN single point of a wire, in VASP, 4 runs (4 atoms): 69 to 236 s each on 16 vCPUs (AMD EPYC, Intel Xeon).", "r²SCAN bands of a wire, in VASP (4 atoms): 181 s on 16 vCPUs (AMD EPYC).", "r²SCAN single point of a bulk crystal, in VASP (2 atoms): 106 s on 16 vCPUs (AMD EPYC).", "PBEsol bands of a wire, in VASP (4 atoms): 160 s on 16 vCPUs (AMD EPYC).", "PBEsol single point of a bulk crystal, in VASP (2 atoms): 32 s on 16 vCPUs (AMD EPYC).", "RPBE bands of a wire, in VASP (4 atoms): 103 s on 16 vCPUs (AMD EPYC).", "RPBE single point of a bulk crystal, in VASP (2 atoms): 48 s on 16 vCPUs (AMD EPYC).", "PBEsol bands with spin–orbit coupling of a wire, in VASP (4 atoms): 316 s on 16 vCPUs (AMD EPYC)."]}